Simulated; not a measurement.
{"formula": "EuIr2B2", "space_group": "Fddd", "property": "Bader charges", "method": {"name": "r²SCAN, with Bader's analysis of the density", "program": "our DFT code", "known_error": "In our tests on over 100 crystals, our DFT code's and VASP's mean charges of an element differed by 0.01 e in the median, and by about 0.3 e at most, in perchlorates, where our DFT code's match a calculation with all the electrons."}, "notes": ["A Bader charge is not an oxidation state: in a salt it's usually smaller, and in an alloy it also counts how the atoms share the space.", "Our own script averages the atoms' charges, and gives any maximum of the density on a bond between two like atoms of a non-metal or metalloid to those atoms.", "Electrons between the atoms, as in an electride, count as an atom's unless the density has a maximum there.", "The values leave out spin–orbit coupling.", "The remaining notes are on the crystal's structure and ground state.", "r²SCAN puts Eu's filled 4f levels too high, which narrows the gap of a compound of divalent Eu or closes it, and its volume can be 5% too small. It also binds trivalent Eu too weakly, by about 0.6 eV for each Eu atom beyond its usual error, in our test against measurement.", "r²SCAN can choose the wrong magnetic order in a metal."], "caution": "The crystal's structure or ground state is in some doubt; see the notes after the results.", "structure": {"origin_choice": 2, "cell": {"a": 6.041, "b": 9.346, "c": 10.639}, "sites": [["Eu", "8a", 0.125, 0.125, 0.125], ["Ir", "16g", 0.125, 0.125, 0.4941], ["B", "16f", 0.125, 0.4483, 0.125]], "relaxed_in": "r²SCAN", "starting_structure": "a measured one from the Crystallography Open Database"}, "values": {"mean_charges_e": {"Eu": 1.46, "Ir": -0.82, "B": 0.08}, "mean_basin_volumes_Å3": {"Eu": 17.9, "Ir": 19.9, "B": 8.6}}, "ground_state": {"method": "r²SCAN", "program": "our DFT code", "energy_above_hull_meV_per_atom": 0, "magnetic_order": "ferromagnetic"}, "notes_on_the_results": {"notes": ["The remaining notes are on the crystal's structure and ground state.", "Spin–orbit coupling takes the ground state's density of states at the Fermi level from 0.36 to 0.61 per eV per atom. So large a change may come from a sharp peak, and is then unreliable."]}, "run_times": {"this_property": ["Our DFT code, r²SCAN single point with Bader charges (10 atoms, 576 k-points, spin-polarised): 39 s on 16 vCPUs (AMD EPYC)."]}}